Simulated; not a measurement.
{"formula": "V7O13", "space_group": "P-1", "property": "surface energy and work function", "of": {"face": "(1 0 3)", "termination": "half a plane of O, with half a plane of O at 0.18 Å and O at 0.39 Å beneath it as cut"}, "method": {"name": "r²SCAN on a slab", "program": "dft", "known_error": "In our r²SCAN tests on four faces of Fe and Ni, work functions were 0.25 to 1.0 eV too low, and Fe's mean surface energy matched measurement; other magnets' are untested."}, "notes": ["The slab was started in the crystal's magnetic order, and no other was tried at the face.", "The surface stress is rough: in our test on one face of a metal, it went from 0.8 to 1.9 N/m with the mesh and the thickness.", "The moments are sizes, for each element's outermost atoms, however deep those lie. Each is within a sphere whose radius is about 0.4 of its atom's shortest bond, so a change in that bond at the face changes the value by that alone.", "The cut isn't flat, but goes round some atoms.", "The cut breaks 15.0 V–O (1.73 to 2.13 Å) bonds per nm², for the two new faces together.", "The slab's atoms weren't shaken in DFT, so any distortion that orders the orbitals at the face may have been missed. In our tests with a U on six faces whose ions have a choice of orbitals, shaking lowered two surface energies, by 12 and 23%.", "The slab is bare and stoichiometric. A learned potential (PET-OMat) chose its cut and starting positions, from which r²SCAN relaxed it. A reconstruction may have been missed, and no other thickness was tried.", "The remaining notes are on the crystal's structure and ground state.", "Without a U, r²SCAN can turn an insulating oxide or halide with moments into a metal.", "r²SCAN can give a metal moments that are too large, or that the real one lacks, and can choose the wrong order."], "caution": "Some of these results are doubtful; see the notes after them.", "structure": {"cell": {"a": 5.431, "b": 6.991, "c": 11.125, "alpha": 84.04, "beta": 89, "gamma": 70.88}, "sites": [["V", "1a", 0, 0, 0], ["V", "1c", 0, 0.5, 0], ["V", "2i", 0.2034, 0.2858, 0.5579], ["V", "2i", 0.2068, 0.7858, 0.5537], ["V", "2i", 0.2133, 0.9847, 0.2928], ["V", "2i", 0.2218, 0.4755, 0.289], ["V", "2i", 0.3879, 0.2644, 0.8582], ["V", "2i", 0.3883, 0.7652, 0.8515], ["O", "2i", 0.0273, 0.4269, 0.8309], ["O", "2i", 0.0509, 0.5708, 0.5928], ["O", "2i", 0.1077, 0.7311, 0.9504], ["O", "2i", 0.1295, 0.7345, 0.3763], ["O", "2i", 0.1498, 0.864, 0.7088], ["O", "2i", 0.198, 0.0507, 0.4733], ["O", "2i", 0.2477, 0.9022, 0.1385], ["O", "2i", 0.2789, 0.0327, 0.8993], ["O", "2i", 0.3221, 0.2049, 0.2492], ["O", "2i", 0.3688, 0.3298, 0.0142], ["O", "2i", 0.4184, 0.1913, 0.6799], ["O", "2i", 0.4569, 0.336, 0.443], ["O", "2i", 0.4967, 0.4924, 0.7964]], "relaxed_in": "r²SCAN", "starting_structure": "a calculated one from the Materials Project", "slab": {"atoms": 160, "thickness_A": 11.9, "surface_cell": {"a": 6.99, "b": 19.32, "gamma": 81.6}}}, "values": {"surface_energy_J_per_m2": 0.77, "work_function_eV": 5.13, "tensile_surface_stress_averaged_over_directions_N_per_m": 1.2, "outer_atoms_move_out_from_slab_middle_A": {"O": -0.15}, "moment_within_spheres_of_topmost_atoms_μB": {"V": 0.87}, "their_moment_within_spheres_in_the_crystal_μB": {"V": 0.9}}, "ground_state": {"method": "r²SCAN", "program": "dft", "energy_above_hull_meV_per_atom": 1, "magnetic_order": "ferromagnetic"}, "notes_on_the_results": {"notes": ["In r²SCAN+U (U = 1 eV on V) the crystal is a metal. Here it's relaxed and cut without the U, which our slabs keep only for closed shells, or for magnets with a clear gap. The slab's d or f electrons may still have settled in other orbitals than the crystal's, which isn't checked directly.", "Another cut of this face gives 0.77 J/m²."]}, "run_times": {"this_property": ["The learned potential PET-OMat, first guess at the structure, which DFT may not use (40 atoms): 10 s on 4 vCPUs (Intel Xeon).", "The learned potential PET-OMat, screening and relaxations of candidate slabs, 5 runs: from 11 s (at most 96 atoms) to 7.6 min (at most 165 atoms, 9 faces) on 16 vCPUs (Intel Xeon), summing to 21 min.", "r²SCAN relaxation in a fixed cell, 2 runs (160 atoms, 12 k-points, spin-polarised, cell with vacuum): 3.1 h (12 steps) and 3.2 h (16 steps) on 32 vCPUs (AMD EPYC).", "r²SCAN relaxation in a fixed cell, 4 runs (spin-polarised, cell with vacuum): from 19 min (40 atoms, 42 k-points, 16 steps) to 8.4 h (120 atoms, 20 k-points, 13 steps) on 16 vCPUs (AMD EPYC), summing to 13 h.", "r²SCAN single point, 6 runs (spin-polarised): from 6.0 min (40 atoms, 560 k-points) to 2.0 h (160 atoms, 24 k-points, cell with vacuum) on 32 vCPUs (AMD EPYC), summing to 5.0 h.", "r²SCAN single point, 4 runs (spin-polarised): from 3.7 min (40 atoms, 80 k-points, cell with vacuum) to 40 min (80 atoms, 40 k-points, cell with vacuum) on 16 vCPUs (AMD EPYC), summing to 72 min.", "Together these used 585 vCPU-hours.", "These runs were for 6 cuts of its faces together."]}}